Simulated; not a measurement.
{"formula": "CrTiMoO6", "space_group": "P4_2nm", "property": "lattice thermal conductivity", "of": {"temperature_K": 600}, "method": {"name": "the phonons' Boltzmann equation with three-phonon, four-phonon and isotope scattering but none by spins, and wave-like tunnelling between branches, on forces from r²SCAN+U", "program": "The DFT code, phono3py 4.13 and FourPhonon 1.3, with our own scripts for the force constants", "known_error": "In our tests near 300 K, some in PBEsol, crystals that were too anharmonic for this method or had imaginary modes came out at 0.3 to 4 times the measured value."}, "notes": ["Cr and Mo are ordered here on sites with like surroundings, over which a real sample may mix them at random. The conductivity is the ordered model's. Scattering by disorder is left out, so the disordered alloy's may be several times lower, above all where it mixes unlike masses.", "The forces are those of the ferromagnetic state that was calculated, at 0 K. Heat that the spins carry is left out, and so is their scattering of phonons. That scattering would lower the lattice's part, above all where the spins are disordered. In our test at 300 K, MnF₂, MnO and MnTe, and NiO and Fe₂O₃ with a U, came out at 0.7 to 1.4 times their measured conductivities, but Cr₂O₃ at 3.4 times.", "Wavevectors q are in the reciprocal axes of the conventional cell.", "The remaining notes are on the crystal's structure and ground state.", "The gap in r²SCAN+U may be too narrow, but a U on Mo or W can also open a gap in a crystal that is really a metal.", "r²SCAN+U can choose the wrong magnetic order, or give one to a crystal that really has none."], "caution": "Some of these results are doubtful; see the notes after them.", "values": {"conductivity_W_per_m_K": null}, "structure": {"cell": {"a": 4.568, "c": 9.087}, "sites": [["Cr", "2a", 0, 0, 0], ["Ti", "2a", 0, 0, 0.3379], ["Mo", "2a", 0, 0, 0.667], ["O", "4c", 0.1961, 0.1961, 0.4954], ["O", "4c", 0.1963, 0.1963, 0.8331], ["O", "4c", 0.2014, 0.2014, 0.1662]], "relaxed_in": "r²SCAN+U (U = 1 eV on Cr, 1.4 eV on Ti and 2.7 eV on Mo)", "starting_structure": "a calculated one from the Alexandria database"}, "ground_state": {"method": "r²SCAN+U", "program": "dft", "energy_above_hull_meV_per_atom": 10, "magnetic_order": "ferromagnetic"}, "notes_on_the_results": {"notes": ["The conductivity isn't settled, since at 600 K the calculated widths of its phonons are on average 9.4% of their frequencies, and we trust this perturbation theory only up to 8%. The fitted force constants give no imaginary phonon.", "The solution itself came to 3.35 W/(m K), as a mean over directions. That and the figures below may be far off, and count as no values. In our tests, crystals that were too anharmonic mostly came out at 0.4 to 0.9 times their measured conductivities, but CuI at 4 times. The force constants were fitted to the forces in 78 randomly displaced supercells, with Born charges found by perturbation theory with PBEsol+U, on the crystal as relaxed in that, with a U of 2.8 eV on Cr and 4.38 eV on Mo.", "By direction, the solution came to 3.25 W/(m K) in the plane of a and b, and 3.55 along c.", "The heat capacity is 3.61 MJ/(m³ K). In displacements as large as classical thermal motion's, the cubic forces are 20% of the harmonic ones. The strongest bonds set that figure, which says little of a loosely held atom. Over all the modes, most of which carry little heat, the phonons' widths are on average 9.4% of their frequencies. Four-phonon collisions make 27% of the scattering of those that carry the heat.", "Half of the heat is carried by phonons below 111 cm⁻¹, and nine tenths below 288, in a spectrum that reaches 794. Half is carried by free paths of over 6.4 nm, in modes that hold 0.50% of the heat capacity. Half is carried by phonons that are faster than 4.1 km/s, and half by those that live longer than 1.3 ps. These medians follow whichever modes still carry the heat, so more scattering can raise them.", "By frequency, in steps of 50 cm⁻¹ from zero, the shares of the heat are 24, 23, 23, 10, 6, 5, 3 and 3%, with 3% above 400. By branch, counted from the lowest at each wavevector, the first 6 carry 23, 12, 18, 7, 12 and 2%, and the other 48 together 25%.", "These are the 8 modes with the largest shares of the heat on this mesh of 405 wavevectors, each with its number of equivalent wavevectors, its frequency, speed and lifetime, and their joint share: branch 1 at q = (1/9, 0, 1/5), ×8, 47 cm⁻¹, 4.1 km/s, 11 ps, 5.8%; branch 1 at q = (1/9, 0, 0), ×4, 39 cm⁻¹, 4.6 km/s, 12 ps, 5.0%; branch 3 at q = (1/9, 0, 0), ×4, 63 cm⁻¹, 7.6 km/s, 4.2 ps, 4.8%; branch 1 at q = (1/9, 1/9, 0), ×4, 36 cm⁻¹, 3.1 km/s, 29 ps, 4.5%; branch 3 at q = (0, 0, 1/5), ×2, 67 cm⁻¹, 9.0 km/s, 5.4 ps, 3.7%; branch 5 at q = (1/9, 1/9, 1/5), ×8, 124 cm⁻¹, 8.1 km/s, 1.6 ps, 3.0%; branch 2 at q = (1/9, 0, 1/5), ×8, 63 cm⁻¹, 5.5 km/s, 2.8 ps, 2.8%; branch 2 at q = (0, 0, 1/5), ×2, 36 cm⁻¹, 4.6 km/s, 15 ps, 2.8%. The modes nearest Γ also stand for the longer waves that the mesh misses, so their shares, and those of the lowest frequencies, depend on the mesh. The four-phonon rates are sampled at random, so the lifetime and share of a mode that is scattered mostly that way can be far off.", "It would be 28% higher without four-phonon scattering, the same with one isotope of each element, and the same by relaxation times, which treat every collision as resisting the flow. Tunnelling between modes gives 37% of it, or 1.2 W/(m K), which is left out of the shares of the heat above. Our own correction for the longest sound waves, which phono3py's mesh samples poorly, gives 10% of the conductivity. In grains of 100 nm, whose walls scatter every phonon, it is 3.00 W/(m K), or 90% as much. That includes 1.2 W/(m K) of tunnelling, which was calculated again with the walls' scattering added to the modes' widths. Of the heat in those grains, tunnelling aside, half is carried below 124 cm⁻¹ and nine tenths below 304, and the lowest three branches carry 46%. With tunnelling, the conductivity within such a grain is 2.92 W/(m K) along a, 2.92 along b and 3.15 along c. Tunnelling isn't calculated again for the mean values without four-phonon scattering and with one isotope of each element, but is held at 1.2 W/(m K).", "By the fitted force constants, the lowest optical mode at Γ is 78 cm⁻¹, moving the atoms mostly perpendicular to c, with 49% of its kinetic energy on Mo and 48% on Ti; and the lowest mode of the waves that double the cell, at Z, is 68 cm⁻¹, moving the atoms mostly perpendicular to c, with 42% of its kinetic energy on Mo, 37% on Ti, 11% on O and 11% on Cr. A mode can be low because its atoms are heavy, so these shares needn't show which atom is held most loosely.", "At 600 K its phonons are strongly damped. Heat then also shifts their frequencies, which is left out, and can change the value by a third or more.", "A separate calculation of its harmonic spectrum, by frozen waves, found no imaginary mode at its own wavevectors."]}, "run_times": {"this_property": ["Drawing of randomly displaced supercells: 2 s on 4 vCPUs (AMD EPYC).", "r²SCAN+U single point, 82 runs (spin-polarised): from 20 s (54 atoms, 12 k-points) to 2.6 min (90 atoms, 3×3×3 k-mesh) on 16 vCPUs, summing to 69 min.", "PBEsol+U single point, 6 runs (18 atoms, spin-polarised): from 10 s (32 k-points, light settings) to 38 s (256 k-points) on 4 vCPUs (AMD EPYC), summing to 2.1 min.", "PBEsol+U search for the lowest filling of the orbitals, 2 runs (18 atoms, 18 k-points, spin-polarised, light settings): 9 to 67 s each on 4 vCPUs (AMD EPYC).", "PBEsol+U relaxation (18 atoms, 100 k-points, spin-polarised, 7 steps): 15 s on 16 vCPUs (AMD EPYC).", "PBEsol+U single point with band energies (18 atoms, 192 k-points, bands at 73 k-points, spin-polarised): 19 s on 16 vCPUs (AMD EPYC).", "PBEsol+U single point with band energies (18 atoms, 192 k-points, bands at 11 k-points, spin-polarised): 36 s on 4 vCPUs (AMD EPYC).", "PBEsol+U DFPT permittivity and Born charges with their ground state (18 atoms, 128 k-points, further k-points of its own for the field's response, spin-polarised): 44 s on 16 vCPUs (AMD EPYC).", "phono3py and FourPhonon, phonon Boltzmann transport with three-phonon scattering and randomly sampled four-phonon processes, after a fit of force constants to given forces (18 atoms, 405 three-phonon q-points): 3.5 min on 16 vCPUs (AMD EPYC).", "Together these used 20 vCPU-hours."]}}